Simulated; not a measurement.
{"formula": "Cs3BiF7", "space_group": "Cm", "property": "magnetic ground state among collinear orders", "method": {"name": "r²SCAN", "program": "dft", "known_error": "On insulators without a U in our tests, it told rightly whether a magnet has a net moment or is an antiferromagnet in 124 of 135, missed measured ordered moments by 0.4 μB on average, and gave an order to 9 of 22 that really have none. Its competing phases and elements may have used any of our builds. Put on one zero, their energies agreed within 0.13 meV per atom in nine of ten, but about one magnetic run in fifty ended in another state."}, "notes": ["The moments are spins alone, and a site's is that within a sphere whose radius is about 0.4 of its atom's shortest bond.", "A label such as F1 counts that element's sites, in the structure's order.", "The values leave out spin–orbit coupling."], "caution": "Some of these results are doubtful; see the notes after them.", "values": {"magnetic_order": "antiferromagnetic", "kind_of_order_is_decided_in_this_method": true, "net_moment_μB_per_formula_unit": 0.0, "site_moments_μB": {"Bi": [0.15, -0.15], "F1": [0.1, -0.1], "F2": [0.1, -0.1], "F3": [0.1, -0.1], "F4": [0.11, -0.11], "F5": [0.1, -0.1]}, "list_of_orders": [{"order": "spins opposed in all of the F4–F5 pairs at 3.36 Å, all of the F1–F4 pairs at 3.83 Å and none of the F1–F3 pairs at 4.53 Å", "energy_meV_per_magnetic_atom": -0.4}, {"order": "spins opposed in half of the F4–F5 pairs at 3.36 Å, half of the F1–F4 pairs at 3.83 Å and all of the F1–F3 pairs at 4.53 Å", "energy_meV_per_magnetic_atom": -0.4}, {"order": "the ground state's order (spins opposed in all of the F4–F5 pairs at 3.36 Å, none of the F1–F4 pairs at 3.83 Å and all of the F1–F3 pairs at 4.53 Å)", "energy_meV_per_magnetic_atom": -0.4}, {"order": "parallel spins", "energy_meV_per_magnetic_atom": 0}]}, "structure": {"cell": {"a": 9.864, "b": 9.193, "c": 7.371, "beta": 130.12}, "sites": [["Cs", "2a", 0, 0, 0], ["Cs", "4b", 0.0119, 0.2637, 0.5594], ["Bi", "2a", 0.5486, 0, 0.1063], ["F", "2a", 0.3721, 0, 0.1883], ["F", "2a", 0.7052, 0, 0.9945], ["F", "2a", 0.8128, 0, 0.4815], ["F", "4b", 0.112, 0.2754, 0.2493], ["F", "4b", 0.3715, 0.1457, 0.8062]], "relaxed_in": "r²SCAN", "starting_structure": "a calculated one from the Alexandria database"}, "ground_state": {"method": "r²SCAN", "program": "dft", "energy_above_hull_meV_per_atom": 42}, "notes_on_the_results": {"notes": ["By their coarse meshes of k-points, the list's energies can be several meV off.", "Spins are parallel out to 3.30 Å, and opposed in all of the F4–F5 pairs at 3.36 Å and in none of the F1–F3 pairs at 3.39 Å. Each spin is spread over several atoms or lies between them. The spin density's absolute value adds up to 1.11 μB per formula unit, and the moments within atomic spheres, without their signs, to 0.88. The state that counts as parallel spins has a net moment of 1.00 μB per formula unit.", "This is the lowest state found from 11 collinear starts. The list's distances and energies, per Bi or F atom, are from rougher runs with fewer k-points, on the structure relaxed from parallel spins. With the full k-points, and relaxed only where that promised a gain, this state lies 0.4 meV per Bi or F atom below parallel spins. Relaxing this order promised next to no gain, so its structure is the one to which the parallel start relaxed. The list leaves out the starts that lost their opposed spins, or that were compared only on other k-points, and some higher states.", "Where a spin is spread over several atoms, as here, the gap in r²SCAN was typically about half of HSE06's in our tests.", "By the formula's charges, its Bi has a partly filled s shell, so in the real crystal those ions may split into two valences, and have no moments. In our tests the lowest forms of BaBiO₃, SrBiO₃ and BiO₂ had two Bi sites and no moments.", "Another opposed order of its spins, which wasn't relaxed, may lie as low, and would have somewhat different moments and bands."]}}